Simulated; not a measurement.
{"formula": "Mn(OH)2", "space_group": "P-3m1", "property": "electronic permittivity and Born charges", "method": {"name": "HSE06 perturbation theory, with the ions held, on the structure from r²SCAN+U+rVV10 (U = 1.7 eV on Mn), in its magnetic order and averaged over that order's domains", "program": "dft", "known_error": "In our tests of HSE06 on 15 magnetic insulators, beside four in which it gave no value or didn't finish, the electronic permittivity was typically 6% from the measured one, and no crystal's mean error was much over 10%, except in two compounds of Eu, whose values were 20 and 51% too high, but no tested crystal was molecular or hydrogen-bonded or was made of layers or chains."}, "notes": ["The indices and the reflectance, at normal incidence, hold well below the gap and above the vibrations, and the polarisability is by Clausius and Mossotti's relation. A single permittivity is a mean over directions, and the single index and the reflectance follow from the mean electronic permittivity. The principal indices are listed lowest first, and the birefringence is their spread.", "Tensors have x along a and y in the plane of a and b, and a Born tensor is that of the atom at its site's listed position, with a row for each direction of the field.", "The structure's stability wasn't tested in HSE06.", "The remaining notes are on the crystal's structure and ground state.", "In our tests on oxides of divalent Mn or Ni, the gap in r²SCAN with a U was mostly too narrow, by up to 1.8 eV.", "r²SCAN+U+rVV10 can choose the wrong magnetic order, or give one to a crystal that really has none."], "structure": {"cell": {"a": 3.316, "c": 4.593}, "sites": [["Mn", "1a", 0, 0, 0], ["O", "2d", "1/3", "2/3", 0.2344], ["H", "2d", "1/3", "2/3", 0.4444]], "relaxed_in": "r²SCAN+U+rVV10 (U = 1.7 eV on Mn)", "starting_structure": "a calculated one from the Materials Project"}, "values": {"electronic_permittivity": 2.99, "refractive_index": 1.73, "principal_refractive_indices": [1.688, 1.75, 1.75], "birefringence": 0.062, "reflectance_below_the_gap": 0.071, "electronic_polarisability_Å3_per_formula_unit": 4.17, "electronic_permittivity_tensor": [[3.06, 0, 0], [0, 3.06, 0], [0, 0, 2.85]], "born_charges_e": [{"site": "Mn", "mean": 2.29, "tensor": [[2.46, 0, 0], [0, 2.46, 0], [0, 0, 1.96]]}, {"site": "O", "mean": -1.55, "tensor": [[-1.63, 0, 0], [0, -1.63, 0], [0, 0, -1.39]]}, {"site": "H", "mean": 0.4, "tensor": [[0.4, 0, 0], [0, 0.4, 0], [0, 0, 0.41]]}]}, "measured": ["Measured: refractive index 1.723 (pyrochroite, at 589 nm).", "Measured: size of the birefringence 0.04 (at 589 nm, optically negative).", "Measured: size of the birefringence 0.04 (pyrochroite, at 589 nm)."], "ground_state": {"method": "r²SCAN+U+rVV10", "program": "dft", "energy_above_hull_meV_per_atom": 0, "magnetic_order": "antiferromagnetic"}, "run_times": {"this_property": ["HSE06 single point (20 atoms, 24 k-points, spin-polarised): 20 s on 16 vCPUs (AMD EPYC).", "HSE06 DFPT permittivity and Born charges with their ground state (20 atoms, 24 k-points, further k-points of its own for the field's response, spin-polarised): 3.8 min on 16 vCPUs (AMD EPYC).", "Together these used 66 vCPU-minutes."]}}